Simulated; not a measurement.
{"step": "TaH3(cyclo[CCHCHCHCH])(Cp)* → TaH3(Cp)* + cyclo[CCHCHCHCH]*", "abbreviations": {"Cp": "cyclopentadienyl, C5H5"}, "face": "ε-TaN(10-11)", "about": "Part of a network of reactions for the thermal atomic layer deposition of TaN on itself. The slab was cut from the crystal at rev-vdW-DF2's lattice (a = 5.210, c = 2.913 Å), and is 9.2 Å thick, with its lowest 58% of atoms held and N outermost. In rev-vdW-DF2 it had the lowest surface energy of 12 endings with the film's own formula, of 4 low-index faces that aren't polar, each in its smallest cell. In rev-vdW-DF2's tests of this slab with Cl, CO and an adatom, a finer k-mesh than the energies' moved an energy of adsorption by up to 0.02 eV (0.7%), a wider cell (where the site was the same) by 0.006 eV (0.3%), and more held layers by 0.03 eV (1.1%), where the percentages are of those energies' mean size. Vibrations are taken on a rigid slab, so by the reduced mass the stretch of a bond to one of its N, other than H's, can be a quarter or more too low. The film is taken to be this form of the crystal, though it may grow in another, or be amorphous.", "method": "Plane-wave PAW DFT in our DFT code. rev-vdW-DF2 made the structures and vibrations, from starts that learned potentials proposed, and r²SCAN+rVV10, optB88-vdW and RPBE are single points on those structures. optB88-vdW is close kin to rev-vdW-DF2, so their agreement shows little, and RPBE has no dispersion, so it binds large fragments too weakly. A star marks what is adsorbed. Each fragment is alone in its cell on a clean face, where a film that grows is crowded and rough. Energies are electronic, with no zero-point energy unless they say so. The slab is Ta84N84, with its lowest 98 atoms held, in a cell of 1.96 nm² by 25 Å, with a dipole correction. Its k-mesh is 2×2 shifted for structures and 2×2 shifted for energies, which are extrapolated from a Gaussian smearing of 0.2 eV. Each energy had a search for lower electronic states. rev-vdW-DF2's also tested for a magnet, and the other methods have spin only where it found one. Wavenumbers are with the slab held still, so by the reduced mass the stretch of a bond to one of its atoms is too low, by up to about half where that atom is much the lighter. Reactants and products are each at their lowest found, and apart, from runs that aren't among those timed here. Atoms count as bonded within 1.22 times the sum of their covalent radii plus 0.1 Å, and hollows of different stacking aren't told apart.", "search": "The learned potential PET-MAD began 32 scans, and refined the lowest, which it also tried at 24 other places. Another learned potential climbed from 32 copies of the lowest tops. DFT tried 2 of the lowest paths, and a lower one may exist. Moves between sites and conformers are taken to be faster than the step. One calculator jumped between all these structures, which is the likely cause of any warning on its trajectory's energy.", "known_errors": ["Against 15 barriers of small molecules on Ru, Rh, Ir and NiAl, derived from measurements (three are those of functionals that match molecular beams, one of them RPBE), the mean absolute error was 0.41 eV (46% of the mean size) in rev-vdW-DF2, 0.50 (55%) in r²SCAN+rVV10, 0.35 (39%) in optB88-vdW and 0.16 (18%) in RPBE. On average rev-vdW-DF2 put the 7 from the gas 0.56 eV (77%) too low, the 5 splittings on the surface 0.29 eV (31%) too low and the 3 recombinations 0.28 eV (22%) too high. In rev-vdW-DF2, 29 differences between them of over 0.2 eV (0.87 on average) were 58% off, and 86% had the right sign. So rev-vdW-DF2 missed our pass mark (0.2 eV and 25%, with differences under 50% off and 85% right in sign). RPBE met it. Trends between faces are barely tested. No measured case had a halogen, a precursor or a large ligand, or was on Mo or a silicide.", "In all 26 whole reactions that were checked against tabulated enthalpies (of metal halides, carbonyls and RuO₄), all four methods put the way from the gaseous precursor to the film too far uphill, by a mean 1.6 to 1.9 eV a molecule (47% to 57% of the mean size). Their spread doesn't show this error, and how it's shared among the steps is unknown.", "A random 162 steps were searched again on PET-MAD alone, about three times as hard and from another seed. In rev-vdW-DF2 its top was over 0.1 eV lower (about 14% of a typical barrier) in 24, and that much higher in 11. Only 10 of the lower ones were converged saddles that lead to the products, and those were at most 0.5 eV lower.", "As a test of the program alone, VASP made r²SCAN+rVV10 single points on the same structures for 1099 steps of smaller fragments without spin. Its barriers differed from our DFT code's by a mean 0.004 eV (0.6% of their mean size), and by at most 0.03."], "outcome": "The top is a saddle that was converged on DFT's forces, with a negative curvature along its mode. DFT relaxations from its two sides gave the structures before and after it. Those could stop at 0.05 eV/Å, so either may be a shelf and no true minimum.", "top_above_the_reactants_eV": {"rev-vdW-DF2": 1.31, "r²SCAN+rVV10": 1.45, "optB88-vdW": 1.18, "RPBE": 0.8, "range": "0.65 eV, 55% of their mean size (0.27 eV without RPBE)"}, "reaction_energy_eV": {"rev-vdW-DF2": -0.27, "r²SCAN+rVV10": -0.27, "optB88-vdW": -0.33, "RPBE": -0.74, "range": "0.47 eV, 117% of their mean size (0.06 eV without RPBE)", "signs": "agree"}, "rates": {"about": "By transition-state theory, at kT/h over the highest in free energy of the top and the two sides, with no tunnelling, diffusion or count of equivalent paths. Where two fragments meet, a constant is per site, and is to be multiplied by both coverages. The adsorbate's atoms vibrate harmonically on a rigid slab, with imaginary modes and those under 50 cm⁻¹ raised to that, which understates the entropy of what is loosely bound.", "°C": [200, 300, 400], "forward": {"rev-vdW-DF2_zero_point_change_to_the_top_eV": -0.03, "rev-vdW-DF2_prefactor_over_the_top_at_300_°C_per_s": "5.5e+13", "log10_rate_constant_per_s": {"rev-vdW-DF2": [0.0, 2.5, 4.2], "r²SCAN+rVV10": [-1.6, 1.2, 3.1], "optB88-vdW": [1.3, 3.6, 5.1], "RPBE": [5.4, 6.9, 8.0], "range": [7.0, 5.7, 4.9], "range_without_RPBE": [2.9, 2.4, 2.0]}}, "backward": {"rev-vdW-DF2_zero_point_change_to_the_top_eV": -0.1, "rev-vdW-DF2_prefactor_over_the_top_at_300_°C_per_s": "1.9e+13", "log10_rate_constant_per_s": {"rev-vdW-DF2": [-2.6, 0.2, 2.2], "r²SCAN+rVV10": [-4.2, -1.1, 1.1], "optB88-vdW": [-1.9, 0.8, 2.7], "RPBE": [-2.3, 0.5, 2.5], "range": [2.3, 1.9, 1.6], "range_without_RPBE": [2.3, 1.9, 1.6]}}}, "in_rev-vdW-DF2": {"apart": {"TaH3(cyclo[CCHCHCHCH])(Cp)*": "Ta to 2 N and 4 Ta; C to 2 Ta; C to 1 Ta (×3); C to 3 Ta; H to 1 Ta (×3); H to 2 Ta", "TaH3(Cp)*": "Ta to 2 N and 4 Ta; H to 1 Ta (×2); H to 2 Ta", "cyclo[CCHCHCHCH]*": "C to 2 Ta (×2); C to 1 Ta (×3)"}, "along_the_path": {"before": {"eV_against_the_top_on_the_structures_mesh": -1.29, "parting_Ta1–C12_Å": 2.27, "bonded": "Ta to 2 N and 4 Ta; C to 2 Ta; C to 1 Ta (×3); C to 3 Ta; H to 1 Ta (×3); H to 2 Ta"}, "top": {"eV_against_the_top_on_the_structures_mesh": 0.0, "parting_Ta1–C12_Å": 3.45, "bonded": "Ta to 2 N and 4 Ta; C to 3 Ta; C to 1 Ta (×2); H to 2 Ta; H to 1 Ta (×2)"}, "after": {"eV_against_the_top_on_the_structures_mesh": -0.07, "parting_Ta1–C12_Å": 3.95, "bonded": "Ta to 2 N and 4 Ta; C to 2 Ta; C to 1 Ta (×2); H to 1 Ta (×3); H to 2 Ta"}}, "at_the_top": {"bonds_to_the_slab_Å": {"Ta1–N(s)": [2.15, 2.15], "Ta1–Ta(s)": [2.97, 2.97, 3.23, 3.32], "C12–Ta(s)": [2.2, 2.66, 2.76], "C13–Ta(s)": [2.34], "C19–Ta(s)": [2.48], "H21–Ta(s)": [2.1, 2.17], "H22–Ta(s)": [2.03], "H23–Ta(s)": [1.92]}, "own_bonds_Å": {"Ta1–C2": 2.42, "Ta1–C4": 2.43, "C2–C4": 1.42, "Ta1–C6": 2.43, "C4–C6": 1.43, "Ta1–C8": 2.44, "C6–C8": 1.42, "Ta1–C10": 2.41, "C2–C10": 1.42, "C8–C10": 1.43, "C12–C13": 1.46, "C13–C15": 1.42, "C15–C17": 1.39, "C12–C19": 1.45, "C17–C19": 1.42, "Ta1–H21": 1.93, "Ta1–H22": 1.88, "Ta1–H23": 1.86}, "bader_charge_e": -0.8, "bader_charges_e": {"Ta1": 1.91, "C2": -0.13, "C4": -0.16, "C6": -0.14, "C8": -0.12, "C10": -0.15, "C12": -0.61, "C13": -0.27, "C15": -0.02, "C17": -0.03, "C19": -0.2}, "work_function_eV": {"clean": 4.27, "with_it": 3.83}, "d_band_centre_of_the_bonded_atoms_when_clean_eV": 0.92, "largest_move_of_a_slab_atom_Å": 0.16, "wavenumbers_cm-1": "11 44 76 89 96 124 130 150 155 181 212 292 306 317 325 517 528 566 581 595 599 601 661 753 790 811 821 822 831 831 835 867 901 908 947 959 1000 1004 1029 1039 1051 1053 1055 1092 1118 1122 1162 1218 1246 1260 1285 1355 1358 1363 1384 1419 1423 1427 1445 1574 2954 2957 3115 3133 3138 3146 3153 3161 3172", "structure_Å": "Ta1 0.00 0.00 1.15; C2 0.28 -1.47 3.05; H3 0.47 -2.53 2.87; C4 -1.00 -0.86 3.19; H5 -1.95 -1.37 3.19; C6 -0.79 0.54 3.39; H7 -1.57 1.28 3.52; C8 0.61 0.78 3.38; H9 1.09 1.75 3.50; C10 1.27 -0.46 3.15; H11 2.35 -0.60 3.08; C12 -3.06 -1.57 0.91; C13 -4.03 -0.89 1.76; H14 -4.23 0.20 1.81; C15 -4.47 -1.78 2.78; H16 -5.21 -1.53 3.54; C17 -3.79 -2.98 2.63; H18 -3.91 -3.87 3.25; C19 -2.95 -2.89 1.49; H20 -2.12 -3.60 1.34; H21 1.84 -0.10 0.58; H22 -1.32 1.33 1.08; H23 0.90 1.62 1.22; Ta(s) -1.37 -1.12 -1.24; Ta(s) 1.92 -1.63 -0.86; Ta(s) -1.74 2.07 -0.77; N(s) -0.22 0.67 -0.88; Ta(s) 1.70 1.76 -0.52; N(s) 0.08 -1.89 0.13; Ta(s) -3.75 -3.50 -0.78; Ta(s) -4.08 -0.17 -0.46"}}, "notes": ["Whatever has over nine atoms other than H is in a wider cell than the rest. Each energy is taken against its own cell's clean slab."], "doubts": ["Some of these results are doubtful; see the notes after them."], "notes_on_the_results": {"doubts": ["TaH3(cyclo[CCHCHCHCH])(Cp)* has a ring that lies on the slab, and holds its Ta by only one carbon, so it's well on the way to splitting.", "On a rigid slab the saddle has no imaginary mode, so its lowest one is left out of the rates."]}, "run_times": ["a search for a fragment's poses with the learned potential PET-MAD (191 atoms): 1,960 s on 16 vCPUs (AMD EPYC).", "a search for a step's saddles with the learned potential PET-MAD (191 atoms): 2,956 s on 16 vCPUs (Intel Xeon).", "rev-vdW-DF2 search for a saddle and its ends in our DFT code, with the learned potential PET-MAD choosing the steps (191 atoms): 3,201 s on 16 vCPUs (AMD EPYC).", "rev-vdW-DF2 relaxation of a slab in our DFT code (168 atoms): 202 s on 16 vCPUs (Intel Xeon).", "rev-vdW-DF2 single point on a slab in our DFT code, with a search for lower electronic states, 2 runs (168 atoms): 214 to 3,663 s each on 16 vCPUs (AMD EPYC, Intel Xeon).", "r²SCAN+rVV10 single point on a slab in our DFT code, with a search for lower electronic states, 2 runs (168 to 191 atoms): 451 to 455 s each on 16 vCPUs (AMD EPYC).", "optB88-vdW single point on a slab in our DFT code, with a search for lower electronic states, 2 runs (168 to 191 atoms): 261 to 361 s each on 16 vCPUs (Intel Xeon).", "RPBE single point on a slab in our DFT code, with a search for lower electronic states, 2 runs (168 to 191 atoms): 170 s each on 16 vCPUs (AMD EPYC, Intel Xeon).", "searches for saddles and their ends with a learned potential, and not DFT (191 atoms): 35 s on one shared H100.", "a run of our DFT code that needed more memory (191 atoms): 655 s on 16 vCPUs (AMD EPYC).", "rev-vdW-DF2 single point on a slab in our DFT code, with a search for lower electronic states (191 atoms): 452 s on 32 vCPUs (AMD EPYC).", "rev-vdW-DF2 force constants of an adsorbate by finite differences in our DFT code, 4 runs (191 atoms): 1,911 to 9,941 s each on 16 vCPUs (AMD EPYC, Intel Xeon)."]}